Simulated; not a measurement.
{"formula": "RuPd3As2", "space_group": "Ibam", "property": "relaxed structure and formation energy", "method": {"name": "r²SCAN", "program": "dft", "known_error": "On compounds other than oxides and halides in our tests, it missed measured formation enthalpies by 0.06 eV per atom and volumes by 1.6% on average. Its competing phases and elements may have used any of our builds. Put on one zero, their energies agreed within 0.13 meV per atom in nine of ten, but about one magnetic run in fifty ended in another state."}, "notes": ["A learned potential took the relaxation's first steps, and DFT finished it. No distortion of lower symmetry was looked for, except any that an order of spins or orbitals brings, so the crystal may be unstable against one.", "The hull is built from a list of measured and predicted phases of these elements, in the same method. Most of those were relaxed by a learned potential and then loosely by DFT, which in a few left the potential's cell as it was.", "In our tests the cohesive energies of 22 transition metals missed by 0.4 eV per atom on average, and a compound carries its elements' errors in proportion.", "The states at the Fermi level are averaged over about 0.1 eV.", "A label such as Pd1 counts that element's sites, in the structure's order.", "The formation energy is relative to hcp Ru, fcc Pd (ferromagnetic in r²SCAN, unlike the real metal; the moments lower that metal by about 10 meV per Pd atom) and black As (not its usual form).", "Our list of phases has no other structure of this formula, so none was compared."], "structure": {"cell": {"a": 5.508, "b": 12.372, "c": 5.598}, "sites": [["Ru", "4a", 0, 0, 0.25], ["Pd", "4b", 0.5, 0, 0.25], ["Pd", "8j", 0.2466, 0.1842, 0], ["As", "8j", 0.2243, 0.8778, 0]], "relaxed_in": "r²SCAN", "before_relaxation": {"source": "a calculated one from the Alexandria database", "space_group": "Ibam", "cell": {"a": 5.553, "b": 12.471, "c": 5.634}, "sites": [["Ru", "4a", 0, 0, 0.25], ["Pd", "4b", 0.5, 0, 0.25], ["Pd", "8j", 0.2482, 0.1827, 0], ["As", "8j", 0.2246, 0.8768, 0]]}}, "values": {"formation_energy_eV_per_atom": -0.361, "energy_above_hull_meV_per_atom": 0, "cohesive_energy_eV_per_atom": 4.42, "band_gap_eV": 0.0, "states_at_fermi_level_per_eV_per_atom": 0.13, "unenhanced_sommerfeld_coefficient_mJ_per_K2_per_mol_of_atoms": 0.32, "density_g_per_cm3": 9.93, "volume_Å3_per_atom": 15.89, "magnetic_order": "none", "dimensions_of_bonding": 3, "is_polar": false, "nearest_neighbours_Å": {"Pd–As": 2.4, "Ru–As": 2.4}, "neighbours": {"Ru": "4 As at 2.40 Å, 6 Pd (2 at 2.75 and 4 at 3.00 Å) and 2 Ru at 2.80 Å [RuAs₄ tetrahedron, angles 102 to 118°]", "Pd1": "4 As at 2.56 Å, 2 Ru at 2.75 Å and 6 Pd (2 at 2.80 and 4 at 3.02 Å) [PdAs₄ tetrahedron, angles 107 to 114°]", "Pd2": "5 As (1 at 2.40 and 4 at 2.71 to 3.01 Å), 2 Ru at 3.00 Å and 2 Pd at 3.02 Å", "As": "7 Pd at 2.40 to 3.01 Å and 2 Ru at 2.40 Å"}, "lowest_mixture_of_other_formulas": [{"formula": "Pd3As", "space_group": "I-4", "share_of_atoms": 0.667, "formation_energy_eV_per_atom": -0.368, "structure_is_from": "the Materials Project"}, {"formula": "RuAs2", "space_group": "Pnnm", "share_of_atoms": 0.25, "formation_energy_eV_per_atom": -0.451, "structure_is_from": "the Materials Project"}, {"formula": "Ru", "share_of_atoms": 0.083}], "energy_above_that_mixture_meV_per_atom": -3}, "notes_on_the_results": {"notes": ["Through its 4 As, Ru shares edges with 2 Ru and 6 Pd, and corners with 16 Pd. Through its 4 As, Pd1 shares edges with 2 Ru and 6 Pd, and corners with 4 Ru and 12 Pd (Pd–As–Pd 123 to 137°). Through its 5 As, Pd2 shares edges with 2 Ru and 10 Pd, and corners with 6 Ru and 10 Pd (Pd–As–Pd 123 to 149°).", "The relaxed crystal is itself among the listed phases, one from Alexandria.", "No lower state came from starting with parallel spins.", "Its electrons could fill whole bands, but these overlap the next by at least 0.88 eV."]}, "run_times": {"relaxation_and_ground_state": ["The learned potential PET-MAD, first guess at the structure, which DFT may not use (12 atoms): 12 s on 4 vCPUs (AMD EPYC).", "r²SCAN single point, 4 runs (12 atoms): from 15 s (48 k-points, spin-polarised) to 31 s (200 k-points, spin-polarised, light settings) on 4 vCPUs (AMD EPYC), summing to 87 s.", "r²SCAN single point (12 atoms, 480 k-points): 14 s on 16 vCPUs (AMD EPYC).", "r²SCAN relaxation (12 atoms, 200 k-points, 6 steps): 13 s on 16 vCPUs (AMD EPYC).", "r²SCAN single point with band energies (12 atoms, 245 k-points, bands at 195 k-points): 19 s on 16 vCPUs (AMD EPYC).", "Together these used 19 vCPU-minutes."]}}